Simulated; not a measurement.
{"formula": "Rb5PaSe5", "space_group": "C2/m", "property": "orbital make-up of the electronic states", "method": {"name": "r²SCAN+rVV10, with Löwdin's projections of the states", "program": "our DFT code", "known_error": "In our tests on 61 crystals, our DFT code and VASP agreed within 0.05 eV on a centre and 1 point on a share nine times in ten, but another choice of orbitals often changes a share by 10 to 60% of itself, and typically moves a centre by 0.1 eV, or by 0.3 for an early metal's d and 0.7 for a metal's p."}, "notes": ["Our DFT code projects the states on free atoms' orbitals, made orthogonal by Löwdin's method, and our own script averages over energy, so counts and shares are approximate.", "A shell's centre is the mean energy of the middle 80% of its filled states, over all its element's atoms, and its marks are the means around their 10% and 90% points. Its count includes its share of the bonds, so a formally empty shell has one too.", "Energies are from the valence-band top, and states are counted down to −12 eV, or −17 for Rb 4p, Pa 6d and Se 4p. A shell may have gaps between its marks, so its centre is a mean and needn't be a level. Weight in a distant band can pull a mark far out, and the centre too.", "In reality the 5f states of Pa are much changed by spin–orbit coupling and by correlation, which are left out, so their figures are only a rough guide.", "The shares of the highest filled and the lowest empty state are means over any states that are degenerate with them. Those within 0.3 eV can differ, since a flatter band nearby can outweigh that state.", "The rest of the states lies in shells that aren't named, such as most elements' outer s, or in no orbital, as between the atoms. Most metals' empty p shells aren't projected on, so their neighbours' counts and shares take in part of that weight.", "The d shell of Pa is wide enough to take in part of the neighbours' states, so its weight in the filled states can be too high.", "These states are calculated without spin–orbit coupling, which would split Rb 4p and Se 4p.", "The remaining notes are on the crystal's structure and ground state.", "Few compounds of Pa have been made, so a missing competing phase is likelier than usual.", "The gap in r²SCAN+rVV10 is typically 20 to 30% too narrow, by our tests.", "With spin–orbit coupling a gap in r²SCAN+rVV10 is usually too narrow, so it needn't be nearer the real one than the gap without."], "values": {"filled_shells": {"Rb 4p": {"electrons_per_atom": 6.0, "centre_eV": -10.58, "lower_mark_eV": -11.2, "upper_mark_eV": -10.2}, "Pa 6d": {"electrons_per_atom": 2.7, "centre_eV": null, "lower_mark_eV": null, "upper_mark_eV": -1.1}, "Pa 5f": {"electrons_per_atom": 1.7, "centre_eV": -0.7, "lower_mark_eV": -1.5, "upper_mark_eV": -0.3}, "Se 4p": {"electrons_per_atom": 4.9, "centre_eV": -1.02, "lower_mark_eV": -2.1, "upper_mark_eV": -0.2}}, "shares_within_0.3_eV_of_the_valence_band_top_percent": {"Se 4p": 94, "Pa 5f": 3, "the rest": 3}, "shares_within_0.3_eV_of_the_conduction_band_bottom_percent": {"Pa 5f": 93, "Se 4p": 4, "the rest": 2}, "shares_of_the_highest_filled_state_percent": {"Se 4p": 97, "the rest": 3}, "shares_of_the_lowest_empty_state_percent": {"Pa 5f": 99, "the rest": 1}}, "structure": {"cell": {"a": 15.597, "b": 6.248, "c": 9.142, "beta": 110.53}, "sites": [["Rb", "2a", 0, 0, 0], ["Rb", "4i", 0.2982, 0, 0.1933], ["Rb", "4i", 0.3289, 0, 0.6697], ["Pa", "2c", 0, 0, 0.5], ["Se", "2d", 0, 0.5, 0.5], ["Se", "4i", 0.1318, 0, 0.3674], ["Se", "4i", 0.1365, 0, 0.7929]], "relaxed_in": "r²SCAN+rVV10", "starting_structure": "a calculated one from the Open Quantum Materials Database"}, "ground_state": {"method": "r²SCAN+rVV10", "program": "our DFT code", "energy_above_hull_meV_per_atom": 63, "magnetic_order": "none"}, "notes_on_the_results": {"notes": ["Part of Pa 6d lies far down, among the s bands, which pull its lower mark down to −11.4 eV, and can pull its centre too, which comes out at −2.89 eV, so neither is given as a value.", "The highest energy at which Rb 4p holds most of the states is −9.81 eV, and the next band begins 7.30 eV above that."]}, "run_times": {"this_property": ["Our DFT code, r²SCAN+rVV10 single point with density of states (11 atoms, 75 k-points, 700-point k-mesh for the density of states): 2.3 min on 16 vCPUs (Intel Xeon)."]}}